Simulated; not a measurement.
{"series": "Loss of EtCp from M(EtCp)3 as a radical, in the gas", "what_changes": "the central atom, M", "about": "These values are gathered from the members' own records, and the series may have further members that aren't given here. A pair of members is compared in the methods that have both. The methods disagree on it if two put it in opposite orders, each by more than any stated margin, and it's otherwise too close to tell if one is within that margin. Signs are counted likewise. A percentage is null where the mean size is within the margin. Agreement between methods doesn't show that they're right.", "quantities": [{"quantity": "the reaction's enthalpy at 298 K, in kJ/mol", "methods_and_checks": [{"for": ["Sc(EtCp)3", "Y(EtCp)3", "La(EtCp)3"], "about": "Single points, in Gaussian bases, on PBE0-D3(BJ) structures, with shared vibrational and spin–orbit terms. CCSD(T) is in a triple-zeta basis, with MP2's correction to quadruple zeta. A member may never have been made. The check that follows covers only the members that are marked as within it. On 30 measured transition metals' bond enthalpies (nearly all to F, Cl or methyl, and none of them to Zr or Hf), ωB97M-V is off by a mean of 18 kJ/mol (4.8%), and passes the marks that were set beforehand."}, {"for": ["Al(EtCp)3", "Ga(EtCp)3"], "about": "Single points, in Gaussian bases, on PBE0-D3(BJ) structures, with shared vibrational and spin–orbit terms. CCSD(T) is in a triple-zeta basis, with MP2's correction to quadruple zeta. A member may never have been made. The check that follows covers only the members that are marked as within it. On 36 measured main-group bond enthalpies (nearly all to H, halogens or alkyls, and none of them to Ga or In), ωB97M-V is off by a mean of 10 kJ/mol (3.1%), and passes the marks that were set beforehand."}], "members": [{"member": "Sc(EtCp)3", "ωB97M-V": 295.2, "PBE0-D3(BJ)": 282.6, "r²SCAN-D4": 275.4, "ωB97M(2)": 313.2}, {"member": "Y(EtCp)3", "ωB97M-V": 403.2, "PBE0-D3(BJ)": 379.7, "r²SCAN-D4": 371.6, "ωB97M(2)": 398.9}, {"member": "La(EtCp)3", "ωB97M-V": 435.4, "PBE0-D3(BJ)": 403.0, "r²SCAN-D4": 393.9, "ωB97M(2)": 430.8}, {"member": "Al(EtCp)3", "ωB97M-V": 274.4, "PBE0-D3(BJ)": 262.6, "r²SCAN-D4": 254.5, "ωB97M(2)": 274.9}, {"member": "Ga(EtCp)3", "ωB97M-V": 253.5, "PBE0-D3(BJ)": 249.1, "r²SCAN-D4": 238.4, "ωB97M(2)": 265.3}], "agreement": {"margin": 4.0, "all methods": {"on_each_member's_sign": {"agree": 5, "disagree": 0}, "on_each_pair's_order": {"agree": 10, "disagree": 0}}, "PBE0-D3(BJ) against ωB97M-V": {"on_each_member's_sign": {"agree": 5, "disagree": 0}, "on_each_pair's_order": {"agree": 10, "disagree": 0}, "mean_difference": -16.9, "mean_absolute_difference_as_percent_of_the_mean_size": 5.1, "mean_absolute_difference_in_changes_between_members_as_percent_of_their_mean_size": 13.7}, "r²SCAN-D4 against ωB97M-V": {"on_each_member's_sign": {"agree": 5, "disagree": 0}, "on_each_pair's_order": {"agree": 10, "disagree": 0}, "mean_difference": -25.6, "mean_absolute_difference_as_percent_of_the_mean_size": 7.7, "mean_absolute_difference_in_changes_between_members_as_percent_of_their_mean_size": 13.1}, "ωB97M(2) against ωB97M-V": {"on_each_member's_sign": {"agree": 5, "disagree": 0}, "on_each_pair's_order": {"agree": 10, "disagree": 0}, "mean_difference": 4.28, "mean_absolute_difference_as_percent_of_the_mean_size": 2.4, "mean_absolute_difference_in_changes_between_members_as_percent_of_their_mean_size": 12.4}}}]}